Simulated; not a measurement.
{"formula": "LaAl(PO4)2", "space_group": "P-3", "property": "Bader charges", "method": {"name": "r²SCAN, with Bader's analysis of the density", "program": "our DFT code", "known_error": "In our tests on over 100 crystals, our DFT code's and VASP's mean charges of an element differed by 0.01 e in the median, and by about 0.3 e at most, in perchlorates, where our DFT code's match a calculation with all the electrons."}, "notes": ["Sites are numbered by element in the order of the structure's list, and are given only where an element's atoms differ by 0.05 e or more.", "A Bader charge is not an oxidation state: in a salt it's usually smaller, and in an alloy it also counts how the atoms share the space.", "Our own script averages the atoms' charges, and gives any maximum of the density on a bond between two like atoms of a non-metal or metalloid to those atoms.", "The remaining notes are on the crystal's structure and ground state.", "The gap in r²SCAN is typically 20 to 30% too narrow, by our tests."], "values": {"mean_charges_e": {"La": 2.3, "Al": 2.63, "P": 3.9, "O": -1.59}, "charges_of_unlike_sites_e": {"O1": -1.55, "O2": -1.61}, "mean_basin_volumes_Å3": {"La": 18.0, "Al": 3.1, "P": 2.7, "O": 14.1}}, "structure": {"cell": {"a": 4.871, "c": 6.766}, "sites": [["La", "1a", 0, 0, 0], ["Al", "1b", 0, 0, 0.5], ["P", "2d", "1/3", "2/3", 0.2596], ["O", "2d", "1/3", "2/3", 0.0325], ["O", "6g", 0.0856, 0.3329, 0.3266]], "relaxed_in": "r²SCAN", "starting_structure": "a calculated one from the Alexandria database"}, "ground_state": {"method": "r²SCAN", "program": "our DFT code", "energy_above_hull_meV_per_atom": 24, "magnetic_order": "none"}, "run_times": {"this_property": ["Our DFT code, r²SCAN single point with Bader charges (12 atoms, 288 k-points): 11 s on 4 vCPUs (AMD EPYC)."]}}